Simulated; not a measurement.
{"property": "capture of carriers at a defect's level", "host": "4H-SiC", "formula": "SiC", "space_group": "P6_3mc", "defect": "an interstitial Ru", "symbol": "Ru_i", "level": "(0/-1)", "series": ["Capture at the levels of Ru_i in 4H-SiC", "Capture at the (0/-1) level of Ru_i in 4H-SiC, alone and with a neighbouring defect", "Capture at the (0/-1) level of interstitials in 4H-SiC", "Capture at the (0/-1) level of interstitial Ru, in several hosts"], "method": "Every value is calculated by DFT, and not measured, in our plane-wave PAW DFT code. Each is under its method's name: the screened hybrid HSE06; DD-r²SCAN, which is r²SCAN with a share of 1/ε∞ = 0.151 of unscreened exact exchange; the middle-range hybrid HISS; or plain r²SCAN, whose gap is too narrow. The cell has 160 sites, on r²SCAN's lattice, with a shifted 2×2×2 k-mesh and smooth cutoffs centred on 390 eV (HSE06 and HISS) and 450 eV (DD-r²SCAN and r²SCAN). Each charge's start came from a search of many sites, shapes and spins in r²SCAN and HSE06. HSE06 relaxed those starts. To find two states that a downhill path joins, one charge's structure is then given the other charge and relaxed. Each method relaxed both states at those spins, and followed each along the line through the minima, with closed shells kept unpolarised. Lower electronic states were searched for at both minima's structures, and not at the other points. The points take a looser SCF tolerance than the default, which moved a test's energy by under 0.2 meV. Where the carrier leaves its orbital on the defect, the difference of the two curves is extended as a straight line. Levels have Kumagai and Oba's correction (Phys. Rev. B 89, 195205), and count from that method's own band edges. The ions beyond the cell are added, as a second vibration that a point charge displaces, to the relaxation energies, Huang–Rhys factors, light, barriers and cross-sections. Cross-sections follow Alkauskas, Yan and Van de Walle (Phys. Rev. B 90, 075202), on each method's anharmonic curves. All take HSE06's electron–phonon coupling with the bands within 26 meV of the edge, uncorrected for the cell's charge, and a point charge's Sommerfeld factor at HSE06's harmonic mean mass. That analysis is by our own code. There is no spin–orbit coupling, dispersion term, vibrational entropy or narrowing of the gap by vibrations.", "lab_check": {"result": "This kind missed most of the marks that were set before it was compared with measurements. Only its levels passed. The figures are HSE06's, mostly for Si, Ge and GaN, and no gate oxide or silicon nitride was checked.", "levels": "Passed in HSE06 and DD-r²SCAN, and missed in the other two. 55 of 57 were found, and missed by 0.13 eV on average (10% of the gap), and by up to 0.67. DD-r²SCAN's missed by 0.13, HISS's by 0.18 and r²SCAN's by 0.28. Differences within a host missed by 0.14 eV, which is 90% of their mean size, though those over 0.2 eV had the right sign in 93% of pairs. The only three in oxides (Ga₂O₃ and ZnO) were all about 0.4 eV too shallow (34 to 71% of their depth). HSE06's gaps of GaN and AlN are 8% too narrow, and the other hybrids' 5 to 16% too wide. Oxides' gaps may be further off.", "relaxation_energies": "Missed. 20 were too large by 0.17 eV on average (53% of the measured mean), as an offset and not a factor, and the other hybrids' were larger still. In GaN about 0.07 eV of that comes from how the measured ones are defined. Changes within a host were good to 28%, and those over 0.1 eV had the right sign in 96% of pairs. Ten phonon energies were 37% too low, largely as they leave out the ions beyond the cell.", "light": "Missed. All 16 energies were too low, by 0.45 eV on average (17%; DD-r²SCAN's missed by 12% and HISS's by 11%) and by up to 1.3 in ZnO, though changes over 0.2 eV within a host all had the right sign. Ten widths in GaN were within 11% on average, but their order was unreliable.", "cross_sections": "Missed badly. 30 of 44 got a value. The 16 that release under three times their relaxation energy were off by a median factor of 10, and by up to 10⁵. The other 14 were off by a median factor of about 6,000, and by up to 10¹⁰ or more, nearly all too low, as were all 7 at attractive centres.", "barriers": "Missed. The cross-sections' own had a value for only 11, which missed by 0.02 eV on average, or as much as their size. Of the 16 classical barriers on the curves, 8 were under 0.1 eV, and the rest were 0.12 to 2.3 eV. So a high barrier or a small cross-section here doesn't show that the real capture is slow."}, "known_error": "A random sample, of 69 levels of 25 defects, was repeated in HSE06 in a cell about twice as large, at one k-point. In gaps over 2 eV the levels moved by 0.3% of the gap on average, the relaxation energies by 1.5% of their mean and the barriers by 5% of theirs. In narrower gaps those were 1.3%, 7% and 27%, the last mostly in a few cases. Cross-sections typically moved under twofold, but at worst by over 10⁵ (in Ge). By the later, fuller set of those repeats, about one in nine distances between the minima, and one in seven Huang–Rhys factors, moved by 10% or more. Searching 26 crossings in all coordinates changed their barriers by about 20% of their mean, and lowered 5 by over 0.1 eV. In a small cell, VASP's HSE06 repeated 172 sums of the two relaxation energies to 0.3% of their mean in the wider gaps, and to 0.5% in the narrower. In one more it ended in another electronic state, and was 55% higher. A barrier that rests on an extended curve is rough. Searching 47 defects again, with three times the random moves, found a state that was over 0.1 eV lower at 5 of their 154 stable charges (3%), all in oxides.", "definitions": "Q is the mass-weighted distance along the straight line from the higher charge's minimum (x = 0) to the lower's (x = 1). A charge's relaxation energy is its energy at the other's structure above its own minimum. Its phonon energy is from the cell's curvature along Q about that minimum, and its Huang–Rhys factor counts the phonons in its relaxation. A barrier on the curves is the least classical energy at which the two states meet, with the carrier at its band's edge. Tunnelling or a crossing off the line can make a real activation energy far lower, and a repulsive centre's field adds to it. Marcus's is (released − λ)²/4λ, for the mean relaxation energy λ, where the two are within twofold. A capture is inverted if it releases more than the final charge's relaxation energy. Light's energies are vertical ones, between the level and that band's edge. They're given where they lie in the gap and both charges keep the carrier on the defect, and don't show that it glows. A width is at half height, for a Gaussian. It takes one vibration along the line for all those in the cell, and so is narrower than they would give wherever soft and stiff ones both take part. A cross-section is for direct capture by many phonons alone, into one final structure, and is the coefficient over √(3kT/m), with the density-of-states mass. It leaves out capture through excited or hydrogen-like states, other vibrations, Auger capture and light, so a real one can be far larger. The carrier is taken to be in its band, though many oxides trap holes by themselves. A host's atom between the sites, with an empty site beside it, has sometimes just swung aside by about 1 Å, with its bonds whole. A small v is a vacancy.", "notes_with_values_in_HSE06_unless_they_name_another_method": ["Some of these results are doubtful; see the notes after them."], "band_gap_eV": {"HSE06": 3.14, "DD-r²SCAN": 3.5, "HISS": 3.68, "r²SCAN": 2.61}, "level_above_valence_band_eV": {"HSE06": 2.18, "DD-r²SCAN": 2.26, "HISS": 2.57, "r²SCAN": 1.72}, "distance_between_the_minima_u½Å": {"HSE06": 3.39, "DD-r²SCAN": 3.43, "HISS": 3.4, "r²SCAN": 3.44}, "longest_move_of_an_atom_Å": {"HSE06": 0.39, "DD-r²SCAN": 0.39, "HISS": 0.39, "r²SCAN": 0.4}, "part_of_each_relaxation_energy_from_ions_beyond_the_cell_eV": 0.09, "states": [{"charge": 0, "net_spin_μB": 0, "structure_in_HSE06": "One Ru lies between the sites, with 4 C at 1.86 to 2.28 Å and 6 Si at 2.17 to 2.55 Å. Of the host's other atoms, these have drawn apart: Si–C from 1.89 to 2.51 Å and Si–C from 1.89 to 2.53 Å.", "relaxation_energy_eV": {"HSE06": 0.56, "DD-r²SCAN": 0.54, "HISS": 0.66, "r²SCAN": 0.44}, "phonon_energy_meV": {"HSE06": 28, "DD-r²SCAN": 28, "HISS": 29, "r²SCAN": 27}, "Huang_Rhys_factor": {"HSE06": 18.0, "DD-r²SCAN": 17.0, "HISS": 21.0, "r²SCAN": 14.0}}, {"charge": -1, "net_spin_μB": 1, "structure_in_HSE06": "One Ru lies between the sites, with 4 C at 1.99 to 2.18 Å and 6 Si at 2.17 to 2.48 Å. Of the host's other atoms, these have drawn apart: Si–C from 1.89 to 2.55 Å.", "relaxation_energy_eV": {"HSE06": 0.78, "DD-r²SCAN": 0.81, "HISS": 0.83, "r²SCAN": 0.76}, "phonon_energy_meV": {"HSE06": 35, "DD-r²SCAN": 36, "HISS": 36, "r²SCAN": 36}, "Huang_Rhys_factor": {"HSE06": 20.0, "DD-r²SCAN": 21.0, "HISS": 21.0, "r²SCAN": 19.0}}], "electron_capture": {"reaction": "Ru_i(0) + e⁻ → Ru_i(-1)", "centre": "neutral", "energy_released_eV": {"HSE06": 0.96, "DD-r²SCAN": 1.24, "HISS": 1.11, "r²SCAN": 0.88}, "barrier_rests_on_an_extended_curve_in": "r²SCAN", "barrier_on_the_curves_eV": {"HSE06": 0.02, "HISS": 0.05, "r²SCAN": 0.01}, "Marcus's_barrier_eV": {"HSE06": 0.03, "DD-r²SCAN": 0.12, "HISS": 0.04, "r²SCAN": 0.03}, "emitted_light_eV": {"HSE06": 0.18, "DD-r²SCAN": 0.43, "HISS": 0.28, "r²SCAN": 0.13}, "its_width_at_0_K_eV": {"DD-r²SCAN": 0.34}, "absorbed_light_that_frees_the_carrier_eV": {"HSE06": 1.52, "DD-r²SCAN": 1.78, "HISS": 1.77, "r²SCAN": 1.32}, "direct_multiphonon_cross_section_at_300_K_cm²": {"HSE06": 1.9e-15, "DD-r²SCAN": 2e-16, "HISS": 9.9e-16, "r²SCAN": 2.6e-15}, "its_range_among_the_hybrids_in_decades": 1.0, "in_HSE06": {"coupling_eV_per_u½Å": 0.013, "coupling_taken_at": "Ru_i(-1)", "Sommerfeld_factor_at_300_K": 1.0, "coefficient_at_300_K_cm³_per_s": 3.7e-08, "cross_section_cm²": {"150 K": 2.3e-15, "450 K": 1.7e-15}, "its_activation_energy_near_300_K_eV": -0.01}}, "hole_capture": {"reaction": "Ru_i(-1) + h⁺ → Ru_i(0)", "centre": "attractive", "energy_released_eV": {"HSE06": 2.18, "DD-r²SCAN": 2.26, "HISS": 2.57, "r²SCAN": 1.72}, "barrier_on_the_curves_eV": {"HSE06": "over 2.5", "DD-r²SCAN": "over 2.5", "HISS": "over 2.5", "r²SCAN": "over 2.5"}, "Marcus's_barrier_eV": {"HSE06": 0.86, "DD-r²SCAN": 0.93, "HISS": 1.11, "r²SCAN": 0.53}, "emitted_light_eV": {"HSE06": 1.62, "DD-r²SCAN": 1.72, "HISS": 1.91, "r²SCAN": 1.28}, "its_width_at_0_K_eV": {"HSE06": 0.27, "DD-r²SCAN": 0.27, "HISS": 0.28, "r²SCAN": 0.26}, "absorbed_light_that_frees_the_carrier_eV": {"HSE06": 2.96, "DD-r²SCAN": 3.07, "HISS": 3.4, "r²SCAN": 2.48}, "doubts_on_the_cross_section": "In HSE06 the capture releases over three times its relaxation energy, where one vibration gives far too little, and other routes usually take over. An attractive centre often captures much faster through its hydrogen-like states.", "direct_multiphonon_cross_section_at_300_K_cm²": {"HSE06": "under 1e-24", "DD-r²SCAN": "under 1e-24", "HISS": "under 1e-24", "r²SCAN": 7e-22}, "in_HSE06": {"coupling_eV_per_u½Å": 0.029, "coupling_taken_at": "Ru_i(0)", "Sommerfeld_factor_at_300_K": 13.0}}, "agreement_between_methods": {"the_level_lies": {"in the gap's upper half": "HSE06, DD-r²SCAN, HISS and r²SCAN"}, "the_lower_barrier_on_the_curves_is": {"the electron's": "HSE06, DD-r²SCAN, HISS and r²SCAN"}, "the_electron's_capture_is": {"inverted": "HSE06, DD-r²SCAN, HISS and r²SCAN"}, "the_hole's_capture_is": {"inverted": "HSE06, DD-r²SCAN, HISS and r²SCAN"}, "range_of_λ_among_the_hybrids_as_percent_of_its_mean": 11}, "atoms_in_HSE06": {"orbital_that_takes_the_carrier": "By Löwdin's projections at x = 0.5 and one k-point, which can make like atoms differ, it has 31% on Ru1 (mostly d) and 30% on C1 (mostly p), and 4% on the half of the atoms that is furthest from the defect.", "bonds_and_near_distances_that_change_most_Å_from_0_to_-1": ["Si2–C1 2.508 → 1.937", "Si5–Ru1 2.549 → 2.322", "Si4–Ru1 2.464 → 2.314", "C1–Ru1 1.859 → 1.993", "Si3–C1 1.823 → 1.932", "Si2–Ru1 2.170 → 2.274"], "columns": "atom | place at x = 0, in Å from the defect's middle | move to x = 1, in Å | moments at x = 0 and 1, in μB | Bader charges likewise", "nearest_atoms": ["Ru1 | 0.00 0.00 0.00 | 0.23 -0.01 -0.10 | 0.00 0.34 | -0.92 -1.06", "C1 | -1.62 0.92 0.09 | 0.01 -0.31 0.24 | 0.00 0.23 | -1.79 -2.30", "C2 | 0.38 -2.08 0.39 | -0.08 -0.03 0.01 | 0.00 0.03 | -2.73 -2.69", "C3 | 2.00 0.71 0.39 | 0.08 0.05 0.04 | 0.00 0.01 | -2.73 -2.69", "Si1 | 0.51 1.74 1.19 | 0.01 0.00 -0.05 | 0.00 0.03 | 2.64 2.61", "Si2 | -1.26 -1.31 1.18 | -0.07 0.16 -0.09 | 0.00 0.03 | 2.64 2.78", "C4 | 0.32 -0.19 -2.25 | -0.03 -0.05 -0.02 | 0.00 0.03 | -2.76 -2.70", "Si3 | -1.35 0.77 -1.71 | 0.02 -0.04 0.13 | 0.00 0.02 | 2.87 2.80", "Si4 | 1.91 -1.11 1.09 | -0.02 0.01 0.00 | 0.00 0.02 | 2.82 2.76", "Si5 | 1.89 0.72 -1.56 | 0.01 0.03 0.02 | 0.00 0.02 | 2.83 2.77"]}, "curves_in_HSE06": {"columns": "x | Q in u½Å | the cell's energy in eV above its own minimum, of Ru_i(0) | of Ru_i(-1). Brackets mark a point that the curve leaves out, as one charge's electrons are changing their state there or before it, and a dash one that wasn't obtained.", "points": ["-1.35 | -4.57 | 2.586 | –", "-1.00 | -3.40 | 1.402 | (2.698)", "-0.68 | -2.31 | 0.617 | (1.874)", "-0.40 | -1.37 | 0.205 | 1.296", "0.00 | 0.00 | 0.000 | 0.690", "0.25 | 0.85 | 0.058 | 0.428", "0.50 | 1.70 | 0.190 | 0.226", "0.75 | 2.54 | 0.330 | 0.073", "1.00 | 3.39 | 0.468 | 0.000", "1.37 | 4.66 | 1.065 | 0.382", "1.45 | 4.93 | 1.338 | 0.616", "1.63 | 5.51 | 2.256 | 1.449", "1.78 | 6.03 | 3.551 | 2.669"]}, "host_crystal": {"primitive_cell_Å": ["3.0779 0.0000 0.0000", "-1.5390 2.6655 0.0000", "0.0000 0.0000 10.0772"], "supercell_matrix": [[0, 4, 0], [2, -1, -1], [-5, -2, 0]], "nearest_image_Å": 12.3, "means_over_directions_in_r²SCAN": {"optical_permittivity": 6.64, "static_permittivity": 10.0, "mean_longitudinal_optical_phonon_meV": 121}, "masses_of_one_band_and_valley_in_HSE06": {"electron": {"density_of_states": 0.35, "harmonic_mean": 0.34}, "hole": {"density_of_states": 1.6, "harmonic_mean": 0.68}}}, "notes_on_the_results": {"notes_with_values_in_HSE06_unless_they_name_another_method": ["Ru_i(0) is never the lowest charge (a negative U), by at least 0.04 eV: +1 and -1 are equal at 2.22 eV from the valence band's edge.", "In HSE06, DD-r²SCAN, HISS and r²SCAN the bound on the hole's barrier holds only on this straight line. Two parabolas with the mean relaxation energy would cross at under half that height, so a bent path may be far lower."]}, "run_times": ["HSE06 relaxation and search for lower electronic states in our DFT code, 3 runs (161 atoms): 22 to 32 s each on one H100.", "HSE06 in our DFT code: both charges' relaxations, the points of both curves, and the searches for lower electronic states (161 atoms): 197 s on one H100.", "HSE06 relaxation of the perfect supercell, and band edges in the primitive cell, in our DFT code (160 atoms): 12 s on one H200.", "HSE06 electron–phonon couplings with the band edges in our DFT code (161 atoms): 114 s on one H100.", "DD-r²SCAN in our DFT code: both charges' relaxations, the points of both curves, and the searches for lower electronic states (161 atoms): 290 s on one H100.", "DD-r²SCAN relaxation of the perfect supercell, and band edges in the primitive cell, in our DFT code (160 atoms): 13 s on one H200.", "HISS in our DFT code: both charges' relaxations, the points of both curves, and the searches for lower electronic states (161 atoms): 285 s on one H100.", "HISS relaxation of the perfect supercell, and band edges in the primitive cell, in our DFT code (160 atoms): 33 s on one H200.", "r²SCAN in our DFT code: both charges' relaxations, the points of both curves, and the searches for lower electronic states (161 atoms): 1,635 s on 32 vCPUs (Intel Xeon).", "r²SCAN relaxation of the perfect supercell, and band edges in the primitive cell, in our DFT code (160 atoms): 23 s on 32 vCPUs (AMD EPYC)."]}